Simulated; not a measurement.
{"formula": "NdHO", "space_group": "P4/nmm", "property": "lattice thermal conductivity", "of": {"temperature_K": 300}, "method": {"name": "the phonons' Boltzmann equation with three-phonon, four-phonon and isotope scattering, and wave-like tunnelling between branches, on forces from r²SCAN", "program": "Our DFT code, phono3py 4.13 and FourPhonon 1.3, with our own scripts for the force constants", "known_error": "In our test of r²SCAN near 300 K on 44 crystals that are bonded in three dimensions, it lay typically 13% above single crystals' measured values and 50% above polycrystals', and one in ten was off by a factor of 2. None of those was a metal or a magnet, or held hydrogen."}, "notes": ["The conductivity is a mean over directions, for the perfect lattice as it is at 0 K, whether or not that survives to this temperature.", "The force constants were fitted to the forces in 58 randomly displaced supercells, with Born charges found by perturbation theory in our DFT code with r²SCAN.", "The strongest bonds set the cubic forces' share, which says little of a loosely held atom.", "The carriers' medians are weighted by the heat that each mode carries, and that of the free path needn't be the product of the other two. These medians follow whichever modes still carry the heat, so more scattering can raise them.", "Branches are counted from the lowest at each wavevector.", "The phonons' mesh has 225 wavevectors, and a listed mode's share of the heat is that of all its equivalent wavevectors together. The modes nearest Γ also stand for the longer waves that the mesh misses, so their shares, and those of the lowest frequencies, depend on the mesh.", "Tunnelling between branches is in the conductivity, and is left out of the shares of the heat and of the medians.", "The crystal is taken as perfectly ordered, and any mixing of its elements on one kind of site, as in a solid solution, would usually lower the conductivity, and greatly if their masses differ widely.", "The 4f levels of Nd, which scatter phonons and hold heat in a real crystal, are left out.", "Hydrogen's zero-point motion is large, and its effect on the force constants is left out. In our test, r²SCAN gave LiH 1.5 times its measured conductivity, and NaH 3 times a pressed pellet's.", "An element's sites are numbered in the order in which the structure lists them.", "Wavevectors q are in the reciprocal axes of the conventional cell.", "Our tests of these vibrations against measurement had no crystal with a partly filled 4f shell in the core.", "The remaining notes are on the crystal's structure and ground state.", "A real form can lie above another if it is made at high pressure or temperature. DFT can also misrank two forms, as r²SCAN puts rutile above anatase, and hcp Co above bcc.", "Nd is calculated as trivalent, with its 4f electrons held in the core, so their moment and levels are left out. Its PAW file is pslibrary's, regenerated with an added f projector that was set by agreement with VASP.", "The gap in r²SCAN is usually too narrow, but the 4f levels that are left out, above all Pr's and Tb's, can really lie inside a wide gap, and make the real one narrower still."], "caution": "The crystal's structure or ground state is in some doubt; see the notes after the results.", "structure": {"origin_choice": 2, "cell": {"a": 7.894, "c": 5.575}, "sites": [["Nd", "2a", 0.75, 0.25, 0], ["Nd", "2c", 0.25, 0.25, 0.0538], ["Nd", "4e", 0, 0, 0.5], ["O", "8i", 0.25, 0.5147, 0.2561], ["H", "8i", 0.25, 0.0206, 0.7529]], "relaxed_in": "r²SCAN", "starting_structure": "a calculated one from the Materials Project"}, "values": {"conductivity_W_per_m_K": 14, "conductivity_by_axis_W_per_m_K": {"a": 15, "b": 15, "c": 13}, "isotopically_pure_conductivity_W_per_m_K": 15, "conductivity_in_100_nm_grains_W_per_m_K": 6.7, "conductivity_by_axis_within_one_100_nm_grain_W_per_m_K": {"a": 7.1, "b": 7.1, "c": 5.8}, "frequency_below_which_heat_is_carried_in_100_nm_grains_cm-1": {"50%": 78, "90%": 153}, "percent_of_heat_by_the_lowest_three_branches_in_100_nm_grains": 54, "lattice_thermal_diffusivity_mm2_per_s": 7.6, "isochoric_heat_capacity_MJ_per_m3_K": 1.89, "heat_carriers": {"median_free_path_nm": 130, "median_speed_km_per_s": 2.9, "median_lifetime_ps": 34, "percent_of_heat_capacity_that_carries_half_the_heat": 0.78}, "frequency_below_which_heat_is_carried_cm-1": {"50%": 59, "90%": 130}, "percent_of_heat_by_frequency_cm-1": {"0 to 40": 29, "40 to 60": 25, "60 to 80": 20, "80 to 100": 8, "100 to 120": 5, "120 to 140": 6, "140 to 160": 3, "over 160": 4}, "percent_of_heat_by_branch": {"1": 23, "2": 25, "3": 28, "4": 3, "5": 2, "6": 2, "7 to 72": 17}, "modes_that_carry_the_most_heat": [{"branch": 2, "at": "q = (1/5, 0, 0)", "equivalent_wavevectors": 4, "frequency_cm-1": 27, "speed_km_per_s": 3.0, "lifetime_ps": 300, "percent_of_heat": 8.6}, {"branch": 3, "at": "q = (0, 0, 1/9)", "equivalent_wavevectors": 2, "frequency_cm-1": 36, "speed_km_per_s": 5.3, "lifetime_ps": 200, "percent_of_heat": 6.0}, {"branch": 3, "at": "q = (1/5, 0, 0)", "equivalent_wavevectors": 4, "frequency_cm-1": 47, "speed_km_per_s": 5.4, "lifetime_ps": 60, "percent_of_heat": 5.3}, {"branch": 1, "at": "q = (1/5, 0, 1/9)", "equivalent_wavevectors": 8, "frequency_cm-1": 32, "speed_km_per_s": 2.9, "lifetime_ps": 120, "percent_of_heat": 4.8}, {"branch": 3, "at": "q = (1/5, 0, 1/9)", "equivalent_wavevectors": 8, "frequency_cm-1": 59, "speed_km_per_s": 5.2, "lifetime_ps": 34, "percent_of_heat": 4.4}, {"branch": 3, "at": "q = (1/5, 1/5, 0)", "equivalent_wavevectors": 4, "frequency_cm-1": 66, "speed_km_per_s": 5.3, "lifetime_ps": 58, "percent_of_heat": 4.1}, {"branch": 2, "at": "q = (1/5, 0, 1/9)", "equivalent_wavevectors": 8, "frequency_cm-1": 33, "speed_km_per_s": 2.9, "lifetime_ps": 95, "percent_of_heat": 3.9}, {"branch": 3, "at": "q = (1/5, 1/5, 1/9)", "equivalent_wavevectors": 8, "frequency_cm-1": 74, "speed_km_per_s": 4.9, "lifetime_ps": 28, "percent_of_heat": 2.9}], "heat_capacity_weighted_anharmonic_linewidth_percent_of_frequency": 1.7, "cubic_forces_at_classical_thermal_displacements_percent_of_harmonic": 18, "four_phonon_percent_of_heat_carrying_phonons_scattering": 4, "tunnelling_percent_of_conductivity": 3}, "ground_state": {"method": "r²SCAN", "program": "our DFT code", "energy_above_hull_meV_per_atom": 25, "magnetic_order_without_4f_moments": "none"}, "notes_on_the_results": {"notes": ["The conductivity would be 4% higher without four-phonon scattering, and unchanged in the relaxation-time approximation.", "Our own correction for the longest sound waves, which phono3py's mesh samples poorly, gives 18% of the conductivity.", "The grains' walls are taken to scatter every phonon. The conductivity in grains includes 0.40 W/(m K) of tunnelling, which was calculated again with the walls' scattering added to the modes' widths. The values by axis within one grain include tunnelling.", "By the fitted force constants, the lowest optical mode at Γ is 88 cm⁻¹, moving the atoms mostly perpendicular to c, with 97% of its kinetic energy on Nd (97% on Nd3); and the lowest mode of the waves that double the cell, at X, is 61 cm⁻¹, moving the atoms mostly perpendicular to c, with 93% of its kinetic energy on Nd (50% on Nd3 and 22% on Nd1). A mode can be low because its atoms are heavy, so these shares needn't show which atom is held most loosely.", "A separate calculation of its harmonic spectrum, by frozen waves, found no imaginary mode at its own wavevectors.", "The remaining notes are on the crystal's structure and ground state.", "The crystal lies 25 meV per atom above another structure of this formula, one from our own calculations in space group P-62m."]}, "run_times": {"this_property": ["Drawing of randomly displaced supercells: 2 s on 4 vCPUs (AMD EPYC).", "Our DFT code, r²SCAN single point, 62 runs: from 8 s (72 atoms, 4 k-points) to 33 s (120 atoms, 2×2×2 k-mesh) on 16 vCPUs (AMD EPYC), summing to 15 min.", "Our DFT code, r²SCAN DFPT permittivity and Born charges with their ground state (24 atoms, 48 k-points): 79 s on 16 vCPUs (AMD EPYC).", "phono3py and FourPhonon, phonon Boltzmann transport with three-phonon scattering and randomly sampled four-phonon processes, after a fit of force constants to given forces (24 atoms, 225 three-phonon q-points): 3.0 min on 16 vCPUs (AMD EPYC).", "Together these used 5.2 vCPU-hours."]}}